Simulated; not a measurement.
{"formula": "InVTe2O8", "space_group": "P2_1/c", "property": "relaxed structure and formation energy", "method": {"name": "r²SCAN+rVV10", "program": "our DFT code", "known_error": "On layered crystals in our tests, it missed measured formation enthalpies by 0.08 eV per atom and volumes by 1.9% on average. Its competing phases and elements may have used any of our builds. Put on one zero, their energies agreed within 0.13 meV per atom in nine of ten, but about one magnetic run in fifty ended in another state."}, "notes": ["A learned potential took the relaxation's first steps, and DFT finished it. No distortion of lower symmetry was looked for, except any that an order of spins or orbitals brings, so the crystal may be unstable against one.", "The values with spin–orbit coupling rest on a further run, with no atom moved. All the others leave it out. In our tests on six compounds, our DFT code and VASP differed by 0.01 eV per atom on average in the coupling's effect on the formation energy.", "The hull is built from a list of measured and predicted phases of these elements, in the same method. Most of those were relaxed by a learned potential and then loosely by DFT, which in a few left the potential's cell as it was.", "In our tests the cohesive energies of 22 transition metals missed by 0.4 eV per atom on average, and a compound carries its elements' errors in proportion.", "A label such as Te1 counts that element's sites, in the structure's order.", "The formation energy is relative to fcc In, bcc V, trigonal Te and O₂ molecules.", "Our list of phases has no other structure of this formula, so none was compared.", "In our tests on thirteen oxides of pentavalent V, the gap in r²SCAN was from 13% narrower than the measured one to 30% wider, and more often wider."], "structure": {"cell": {"a": 7.831, "b": 5.122, "c": 17.894, "beta": 112.01}, "sites": [["In", "4e", 0.0231, 0.2216, 0.1748], ["V", "4e", 0.2879, 0.2029, 0.4265], ["Te", "4e", 0.2049, 0.6505, 0.0669], ["Te", "4e", 0.3525, 0.7359, 0.2796], ["O", "4e", 0.0323, 0.1096, 0.5678], ["O", "4e", 0.0985, 0.1075, 0.904], ["O", "4e", 0.1173, 0.5639, 0.2516], ["O", "4e", 0.2426, 0.5687, 0.8597], ["O", "4e", 0.274, 0.0302, 0.2143], ["O", "4e", 0.3443, 0.0845, 0.5284], ["O", "4e", 0.3592, 0.5587, 0.176], ["O", "4e", 0.4524, 0.1257, 0.9169]], "relaxed_in": "r²SCAN+rVV10", "before_relaxation": {"source": "a measured one from the Crystallography Open Database", "space_group": "P2_1/c", "cell": {"a": 7.897, "b": 5.139, "c": 17.95, "beta": 111.8}, "sites": [["In", "4e", 0.0235, 0.2257, 0.1752], ["V", "4e", 0.2838, 0.2033, 0.4264], ["Te", "4e", 0.207, 0.6445, 0.0689], ["Te", "4e", 0.3471, 0.7423, 0.2794], ["O", "4e", 0.0319, 0.1013, 0.5692], ["O", "4e", 0.1006, 0.1001, 0.9038], ["O", "4e", 0.1163, 0.5666, 0.2523], ["O", "4e", 0.2396, 0.5724, 0.8585], ["O", "4e", 0.2692, 0.0306, 0.2132], ["O", "4e", 0.3434, 0.0849, 0.5291], ["O", "4e", 0.3601, 0.5623, 0.1765], ["O", "4e", 0.4473, 0.1267, 0.9176]]}}, "values": {"formation_energy_eV_per_atom": -1.736, "energy_above_hull_meV_per_atom": 0, "cohesive_energy_eV_per_atom": 4.68, "band_gap_eV": 3.08, "gap_is_direct": false, "least_direct_gap_eV": 3.1, "density_g_per_cm3": 5.48, "volume_Å3_per_atom": 13.86, "magnetic_order": "none", "formation_energy_with_spin_orbit_eV_per_atom": -1.726, "band_gap_with_spin_orbit_eV": 3.08, "least_direct_gap_with_spin_orbit_eV": 3.09, "dimensions_of_bonding": 2, "is_polar": false, "nearest_neighbours_Å": {"V–O": 1.62, "Te–O": 1.86, "In–O": 2.07}, "neighbours": {"In": "6 O at 2.07 to 2.21 Å [InO₆ octahedron, angles 73 to 104°]", "V": "4 O at 1.62 to 1.81 Å [VO₄ tetrahedron, uneven bonds]", "Te1": "4 O (3 at 1.90 to 1.93 and 1 at 2.44 Å) [TeO₃ trigonal pyramid]", "Te2": "4 O at 1.86 to 2.17 Å", "O1": "2 Te at 1.90 and 2.44 Å and 1 In at 2.13 Å", "O2": "1 V at 1.69 Å and 1 In at 2.18 Å (V–O–In 137°)", "O3": "1 Te at 1.93 Å and 2 In at 2.16 and 2.18 Å", "O4": "1 V at 1.78 Å, 1 Te at 2.17 Å and 1 In at 2.21 Å", "O5": "1 Te at 1.86 Å and 1 In at 2.07 Å (Te–O–In 130°)", "O6": "1 V at 1.81 Å and 1 Te at 1.92 Å (V–O–Te 128°)", "O7": "2 Te at 1.93 and 2.08 Å (125° apart)", "O8": "1 V at 1.62 Å"}, "shortest_distances_of_other_pairs_Å": {"In–V": 3.46, "In–In": 3.83, "V–V": 3.97}, "lowest_mixture_of_other_formulas": [{"formula": "VO(TeO3)", "space_group": "P2_1/c", "share_of_atoms": 0.5, "formation_energy_eV_per_atom": -1.921, "structure_is_from": "the Materials Project"}, {"formula": "In2TeO6", "space_group": "P321", "share_of_atoms": 0.375, "formation_energy_eV_per_atom": -1.65, "structure_is_from": "the Materials Project"}, {"formula": "TeO2", "space_group": "P4_32_12", "share_of_atoms": 0.125, "formation_energy_eV_per_atom": -1.121, "structure_is_from": "the Materials Project"}], "energy_above_that_mixture_meV_per_atom": -17}, "measured": ["Measured at 200 K: a = 7.897 Å, b = 5.139 Å, c = 17.950 Å and β = 111.80° (Lee et al., Inorganic Chemistry, 2011; COD 4325044). The relaxed volume is 1.6% smaller. In the measured cell, the relaxed fractional coordinates put every atom within 0.06 Å of its measured place.", "Measured: density 5.391 g/cm³ (X-ray density).", "Measured: volume 14.09 Å³/atom (200 K, diffraction)."], "notes_on_the_results": {"notes": ["Through its 6 O, In shares an edge with 1 Te, and corners with 2 In (In–O–In 124°), 2 V and 4 Te. Through its 4 O, V shares corners with 2 In and 2 Te. Through its 4 O, Te1 shares an edge with 1 Te, and corners with 2 In, 1 V and 1 Te (Te–O–Te 125°). Through its 4 O, Te2 shares an edge with 1 In, and corners with 2 In, 1 V and 1 Te (Te–O–Te 125°).", "The strongest bonds, judged by their lengths, form layers, and the shortest contact between those is Te–O at 2.67 Å.", "The relaxed crystal is itself among the listed phases, one from the Materials Project, and the Materials Project or the COD lists a sample in its space group.", "No moments survive from a start with parallel spins.", "The band gap is indirect, from a point near k = (0.41, 0, −0.41) to the zone-boundary point k = (0.5, 0, 0). At their nearest, the two edges' k-points lie 0.20 Å⁻¹ apart. The least direct gap lies at a point near k = (0.45, 0, −0.38). Here k is in the reciprocal axes of the conventional cell."]}, "run_times": {"relaxation_and_ground_state": ["The learned potential PET-OMat, first guess at the structure, which DFT may not use (48 atoms): 21 s on 4 vCPUs (AMD EPYC).", "Our DFT code, r²SCAN+rVV10 single point (48 atoms, 12 k-points, spin-polarised): 55 s on 4 vCPUs (Intel Xeon 6975P-C).", "Our DFT code, r²SCAN+rVV10 single point (48 atoms, 12 k-points): 7 s on 16 vCPUs (AMD EPYC).", "Our DFT code, r²SCAN+rVV10 relaxation (48 atoms, 12 k-points, 11 steps): 84 s on 4 vCPUs (Intel Xeon 6975P-C).", "Our DFT code, r²SCAN+rVV10 relaxation (48 atoms, 60 k-points, 2 steps): 4 s on one H100 GPU.", "Our DFT code, r²SCAN+rVV10 single point with band energies, 3 runs (48 atoms, 18 k-points): from 54 s to 76 s (both of those: bands at 33 k-points) on 4 vCPUs (Intel Xeon 6975P-C), summing to 3.4 min.", "Our DFT code, r²SCAN+rVV10+SOC single point with band energies (48 atoms, 12 k-points, bands at 13 k-points): 36 s on 16 vCPUs (AMD EPYC).", "Together these used 36 vCPU-minutes and 4 s of an H100."]}}